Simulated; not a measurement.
{"formula": "Sc2IrPdIn4", "space_group": "Amm2", "property": "plasma frequency and Fermi velocity", "method": {"name": "r²SCAN", "program": "The DFT code and BoltzTraP2 26.3.1", "known_error": "In our tests on 28 metals, its plasma frequencies missed the measured ones by 13% in the median and were mostly too high, most of all in the magnets Fe and FeSn, at 1.7 and 2.6 times the measured."}, "notes": ["BoltzTraP2 interpolated the bands from 228 irreducible k-points. The sums over the Fermi surface are at 300 K, without spin–orbit coupling. The plasma frequency is Drude's, unscreened. All electrons are taken to have one mean free path λ, which isn't calculated. Correlations that make electrons heavier are left out."], "values": {"plasma_frequency_eV": 3.71, "rms_fermi_velocity_1e5_m_per_s": 4.59, "resistivity_times_mean_free_path_1e-16_ohm_m2": 17.4, "lowest_plasma_frequency_eV": 3.08, "highest_plasma_frequency_eV": 4.33, "resistivity_times_mean_free_path_along_best_axis_1e-16_ohm_m2": 13.4, "resistivity_times_mean_free_path_along_worst_axis_1e-16_ohm_m2": 23.1}, "structure": {"cell": {"a": 7.748, "b": 4.206, "c": 10.058}, "sites": [["Sc", "2a", 0, 0, 0], ["Sc", "2b", 0.5, 0, 0.1462], ["Ir", "2a", 0, 0, 0.3001], ["Pd", "2b", 0.5, 0, 0.8591], ["In", "4c", 0.201, 0, 0.7153], ["In", "4c", 0.2996, 0, 0.4398]], "relaxed_in": "r²SCAN", "starting_structure": "a calculated one from the Open Quantum Materials Database"}, "ground_state": {"method": "r²SCAN", "program": "dft", "energy_above_hull_meV_per_atom": 58, "magnetic_order": "none"}, "notes_on_the_results": {"notes": ["The plasma frequency is 4.33 eV along b, 3.61 along c and 3.08 along a, with a root mean square of 3.71. On their own k-mesh, these sums have 0.51 states per eV and atom at the Fermi level.", "The resistivity times λ is 13.4 × 10⁻¹⁶ Ω m² along b, 18.5 along c and 23.1 along a, with a harmonic mean of 17.4."]}, "run_times": {"this_property": ["r²SCAN single point with band energies (8 atoms, 288 k-points, bands at 90 k-points): 52 s on 4 vCPUs (Intel Xeon).", "r²SCAN single point with band energies, 2 runs (8 atoms, 288 k-points): 20 s (bands at 228 k-points) and 55 s (bands at 320 k-points) on 16 vCPUs (Intel Xeon).", "BoltzTraP2, band interpolation and Boltzmann transport, 2 runs (8 atoms): 3 s (5 bands, 228 irreducible k-points) and 4 s (4 bands, 90 irreducible k-points) on 4 vCPUs (AMD EPYC).", "Together these used 24 vCPU-minutes."]}}